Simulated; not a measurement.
{"material": "amorphous SiO₂/largely crystalline HfO₂ with an oxide layer of 50% Dy and 50% Ra, at 3.6×10¹⁴ cations/cm²", "family": "thinner and thicker dipole layers between amorphous silica and largely crystalline hafnia", "design": {"dopant": "Ra", "codopant": "Dy", "share": 50, "cations": 4}, "added_cations_1e14_per_cm2": {"Dy": 1.81, "Ra": 1.81}, "method": "Learned potentials made this structure. NEP89 quenched the two films, and PET-MAD relaxed them, and then, with every mass set to 25 u, melted the middle of the stack at 5000 K, held it at 3200 K for 4.5 ps, cooled it to 1400 K in 9 ps and then to 100 K, and relaxed it. r²SCAN in our DFT code at 500 eV (PAW, Γ point, dipole correction) then relaxed it for up to 12 steps, towards 0.12 eV/Å. Atoms tagged 0 stayed where the potentials put them, and those tagged 2 moved as one body. The undoped stacks' and crystalline oxides' values were calculated beforehand in our DFT code, with the same PAW files. A threshold shift is the vacuum step of a blank, which is the same stack with a layer of HfO₂, less this stack's. The learned potential is poor for open 4f shells, so it melted Y in place of Dy, and only the DFT relaxation tells the two apart. There Dy is trivalent, with its 4f electrons held in the core, so their levels are left out of the gap. The blank's layer has as many cations as this one. What HSE06 adds to the blank is taken from a blank with eight. No cell was tested for whether bonds still join the silica to the hafnia.", "check_against_measurements": "At this dose the method failed its check. With La, Al and Y, mean shifts from the blank were 0.165 V off, where predicting no shift gives 0.166, though the three came out in the measured order. From the stack with no layer, which wasn't the check's zero, they were 0.05 V off. The measured values were interpolated or scaled from other doses, and the other elements and quantities are unchecked at this one. Measured with Dy alone, in other stacks: about −0.25 V from a 1 nm cap, of which an unknown share reached the interface (Van Elshocht et al., Journal of Vacuum Science and Technology B 27, 209, 2009). No measured shift was compared for Ra.", "limits": "There is no silicon channel, gate metal or fixed charge, and the layer was put at the interface by hand. The potentials have no explicit long-range electrostatics. PET-MAD's energies favour large dipoles more than r²SCAN's do, so it probably exaggerates differences between layers. The slab's free faces can set its gap. The melt's height is fixed by an assumed volume for each oxide, which the added thickness mostly repeats.", "note": "This is one small glass. Its step scatters from glass to glass by 0.6 to 1.2 V, depending on the layer, so only the mean of many is a prediction. A state's shares are as our DFT code divides it among the atoms, and another division would give other shares.", "caution": "Some of these results are doubtful; see the notes after them.", "zero_of_the_shifts": "The blank only adds HfO₂ to HfO₂, which should shift nothing, yet its vacuum step lies 0.21 ± 0.05 V from that of the stack with no layer, for an unknown cause. So the zero of these shifts is unsure by about that much, and those from the blank were mostly more negative than the measured ones.", "threshold_shift_of_all_cells_V": {"mean": -0.518, "standard_error": 0.079, "cells": 128, "mean_from_the_stack_with_no_layer": -0.305}, "r2SCAN": {"vacuum_step_hafnia_less_silica_eV": -0.07, "slab_gap_eV": 4.248, "highest_filled_state_shares": {"O": 0.95, "Si": 0.0, "Hf": 0.05, "Dy": 0.0, "Ra": 0.0}, "lowest_empty_state_shares": {"O": 0.7, "Si": 0.23, "Hf": 0.03, "Dy": 0.02, "Ra": 0.01}, "threshold_shift_V": -1.273, "largest_force_left_eV_per_angstrom": 0.104, "dopants": {"Dy": {"effective_coordination_number": 4.9, "oxygen_bond_angstrom": 2.208, "share_of_its_oxygens_on_Si": 0.4, "share_of_its_oxygens_on_Hf": 0.6}, "Ra": {"effective_coordination_number": 5.8, "oxygen_bond_angstrom": 2.758, "share_of_its_oxygens_on_Si": 0.23, "share_of_its_oxygens_on_Hf": 0.92}}, "Si_O_Si_bridges": 44, "oxygens_on_one_Si": 8, "O_O_bonds": 0}, "structure_from_the_learned_potentials": {"cell_angstrom": [10.5, 10.5, 28.0], "elements": "O O O O O Si Si O Si Si Si O Si Si O O O Si O Si Si O O Si Si Si O O O O O Si O O O O O O O O Si O O O Si O O O O O O O O Si O O O Si Si O Si Si Si O Si O Si O O O O O Hf O O O Hf O Hf O O O O O O O Hf O O O Hf Hf O O O O Hf O O O O O O Hf Hf O Hf O Hf O O Hf O O Hf Hf O O Hf O Hf O Hf O Hf O Hf O O Hf O Hf O O Hf O O O O O O O Hf Hf Dy O O O O Dy Ra Ra O", "tags": "101011000000111100101101001100010011001110100001010111001011010010110110211222221212112212212221212111111112222111222112211211122212121221211211111111111", "positions_angstrom": [[9.308, 7.393, 9.67], [6.463, 9.793, 5.209], [8.875, 6.24, 11.967], [7.145, 3.904, 5.59], [3.654, 7.001, 11.639], [9.356, 0.758, 8.976], [5.062, 9.721, 6.047], [4.737, 3.018, 6.133], [2.286, 0.317, 6.127], [1.471, 7.931, 7.396], [6.609, 5.971, 8.482], [3.157, 4.156, 7.863], [3.192, 5.483, 11.863], [8.58, 6.168, 10.395], [1.218, 8.133, 9.022], [3.731, 2.521, 13.194], [5.326, 6.929, 8.108], [5.747, 4.28, 6.325], [2.382, 5.089, 10.475], [3.699, 2.698, 7.323], [10.488, 8.46, 10.039], [8.542, 1.801, 12.943], [3.79, 0.089, 5.491], [4.926, 3.259, 12.404], [8.681, 3.822, 6.158], [6.807, 9.943, 8.476], [9.952, 9.979, 9.773], [4.807, 9.111, 12.19], [4.597, 8.189, 5.937], [6.177, 4.528, 7.876], [0.676, 4.201, 8.502], [4.013, 1.912, 10.038], [8.748, 3.639, 7.778], [8.982, 10.395, 5.27], [2.597, 5.176, 13.37], [7.0, 6.045, 10.042], [1.889, 9.407, 6.838], [8.011, 6.479, 7.761], [9.776, 2.165, 9.712], [7.729, 0.74, 8.895], [2.177, 4.059, 9.221], [4.516, 2.015, 8.542], [6.323, 3.121, 13.255], [9.978, 0.842, 7.486], [9.97, 1.032, 5.87], [5.452, 10.163, 7.586], [8.366, 7.775, 5.447], [2.526, 2.612, 9.968], [2.732, 6.909, 7.143], [0.221, 8.176, 11.63], [0.962, 0.732, 5.262], [1.579, 6.51, 16.302], [4.128, 0.394, 10.592], [9.86, 7.354, 12.797], [9.45, 2.54, 5.511], [2.49, 1.681, 7.0], [6.193, 7.06, 12.988], [7.912, 9.303, 5.788], [5.471, 10.172, 11.203], [6.316, 9.475, 9.98], [9.066, 6.73, 6.502], [4.715, 7.586, 12.732], [4.341, 6.862, 6.798], [4.889, 5.607, 5.893], [7.055, 1.566, 13.374], [9.337, 5.275, 5.82], [9.751, 3.624, 9.01], [6.27, 0.602, 12.293], [0.046, 7.358, 6.832], [5.131, 2.661, 10.919], [9.173, 4.63, 10.163], [7.828, 9.237, 7.422], [9.593, 9.44, 21.251], [8.741, 7.299, 16.43], [9.257, 2.691, 19.156], [0.206, 0.69, 20.972], [6.924, 7.689, 22.342], [5.773, 2.44, 22.781], [4.334, 2.438, 21.262], [2.965, 9.431, 22.724], [6.731, 8.825, 17.854], [0.521, 5.94, 22.787], [4.083, 7.5, 16.891], [5.774, 5.943, 22.781], [0.623, 3.284, 12.499], [4.561, 0.47, 16.831], [6.925, 4.19, 22.347], [2.964, 5.934, 22.735], [6.317, 9.093, 15.091], [0.206, 4.188, 20.975], [9.59, 2.44, 21.254], [8.368, 7.627, 18.367], [2.928, 0.688, 20.776], [5.453, 4.188, 20.965], [2.964, 2.43, 22.74], [9.463, 9.318, 19.035], [9.592, 5.94, 21.25], [6.183, 3.871, 17.623], [0.521, 2.437, 22.791], [6.843, 6.305, 18.665], [3.89, 4.486, 16.188], [4.588, 2.352, 19.197], [4.19, 9.34, 19.115], [1.123, 1.871, 16.607], [7.27, 7.487, 14.657], [8.581, 4.302, 16.839], [6.395, 10.488, 16.53], [5.455, 7.686, 20.956], [4.336, 5.936, 21.261], [2.931, 7.676, 20.776], [8.212, 2.444, 22.719], [5.188, 7.594, 18.487], [4.214, 5.839, 19.07], [0.881, 3.698, 15.588], [1.673, 7.685, 22.361], [1.671, 4.185, 22.367], [8.181, 4.19, 20.762], [6.279, 5.881, 15.484], [3.311, 6.254, 15.501], [8.181, 0.694, 20.762], [6.922, 0.69, 22.345], [2.566, 2.63, 17.827], [8.933, 0.821, 18.603], [8.212, 9.44, 22.712], [7.909, 4.418, 18.688], [7.214, 1.106, 17.885], [6.984, 4.124, 15.605], [2.928, 4.178, 20.783], [0.522, 9.438, 22.788], [4.338, 9.436, 21.253], [1.758, 1.404, 14.807], [1.673, 0.686, 22.363], [8.794, 8.245, 13.59], [0.209, 7.69, 20.967], [4.179, 4.02, 18.118], [5.773, 9.44, 22.775], [8.213, 5.944, 22.714], [1.901, 0.126, 17.558], [8.183, 7.688, 20.76], [9.387, 5.942, 19.028], [3.858, 7.638, 14.113], [5.451, 0.69, 20.96], [1.886, 3.26, 13.879], [3.501, 0.771, 18.536], [9.127, 3.797, 12.492], [4.652, 4.786, 12.029], [8.471, 4.636, 14.359], [0.198, 6.428, 13.761], [6.745, 1.345, 14.962], [10.139, 5.578, 15.686], [1.571, 8.131, 18.352], [3.654, 10.319, 14.394], [9.888, 1.05, 16.926]]}, "structure_after_r2SCAN": {"cell_angstrom": [10.5, 10.5, 28.0], "elements": "O O O O O Si Si O Si Si Si O Si Si O O O Si O Si Si O O Si Si Si O O O O O Si O O O O O O O O Si O O O Si O O O O O O O O Si O O O Si Si O Si Si Si O Si O Si O O O O O Hf O O O Hf O Hf O O O O O O O Hf O O O Hf Hf O O O O Hf O O O O O O Hf Hf O Hf O Hf O O Hf O O Hf Hf O O Hf O Hf O Hf O Hf O Hf O O Hf O Hf O O Hf O O O O O O O Hf Hf Dy O O O O Dy Ra Ra O", "tags": "101011000000111100101101001100010011001110100001010111001011010010110110211222221212112212212221212111111112222111222112211211122212121221211211111111111", "positions_angstrom": [[9.303, 7.449, 9.639], [6.463, 9.793, 5.209], [8.904, 6.323, 11.927], [7.145, 3.904, 5.59], [3.727, 7.107, 11.484], [9.351, 0.783, 8.977], [5.062, 9.721, 6.047], [4.737, 3.018, 6.133], [2.286, 0.317, 6.127], [1.471, 7.931, 7.396], [6.609, 5.971, 8.482], [3.157, 4.156, 7.863], [3.219, 5.608, 11.77], [8.587, 6.218, 10.371], [1.221, 8.155, 9.008], [3.734, 2.642, 13.141], [5.326, 6.929, 8.108], [5.747, 4.28, 6.325], [2.402, 5.173, 10.396], [3.699, 2.698, 7.323], [10.495, 8.498, 10.022], [8.562, 1.937, 12.912], [3.79, 0.089, 5.491], [4.922, 3.365, 12.341], [8.681, 3.822, 6.158], [6.807, 9.943, 8.476], [9.964, 10.014, 9.764], [4.833, 9.233, 12.216], [4.597, 8.189, 5.937], [6.177, 4.528, 7.876], [0.676, 4.201, 8.502], [4.009, 1.958, 10.039], [8.748, 3.639, 7.778], [8.982, 10.395, 5.27], [2.595, 5.32, 13.254], [7.007, 6.064, 10.033], [1.889, 9.407, 6.838], [8.011, 6.479, 7.761], [9.769, 2.186, 9.705], [7.728, 0.75, 8.873], [2.178, 4.086, 9.212], [4.516, 2.015, 8.542], [6.338, 3.245, 13.158], [9.978, 0.842, 7.486], [9.97, 1.032, 5.87], [5.452, 10.163, 7.586], [8.366, 7.775, 5.447], [2.52, 2.649, 9.962], [2.732, 6.909, 7.143], [0.252, 8.234, 11.602], [0.962, 0.732, 5.262], [1.555, 6.613, 16.21], [4.132, 0.45, 10.59], [9.861, 7.442, 12.77], [9.45, 2.54, 5.511], [2.49, 1.681, 7.0], [6.227, 7.145, 12.869], [7.912, 9.303, 5.788], [5.49, 10.252, 11.194], [6.31, 9.5, 9.975], [9.066, 6.73, 6.502], [4.75, 7.674, 12.633], [4.341, 6.862, 6.798], [4.889, 5.607, 5.893], [7.062, 1.689, 13.304], [9.337, 5.275, 5.82], [9.748, 3.647, 9.017], [6.329, 0.722, 12.196], [0.046, 7.358, 6.832], [5.132, 2.751, 10.861], [9.178, 4.679, 10.146], [7.828, 9.237, 7.422], [9.52, 9.602, 21.087], [8.642, 7.436, 16.309], [9.19, 2.845, 18.996], [0.133, 0.852, 20.808], [6.852, 7.852, 22.178], [5.7, 2.602, 22.617], [4.261, 2.6, 21.098], [2.892, 9.594, 22.56], [6.645, 8.973, 17.728], [0.448, 6.103, 22.623], [4.029, 7.675, 16.728], [5.701, 6.106, 22.617], [0.653, 3.414, 12.43], [4.468, 0.62, 16.669], [6.852, 4.353, 22.183], [2.891, 6.097, 22.571], [6.288, 9.211, 14.973], [0.134, 4.35, 20.811], [9.518, 2.602, 21.09], [8.277, 7.797, 18.253], [2.855, 0.851, 20.612], [5.381, 4.35, 20.801], [2.892, 2.593, 22.576], [9.379, 9.485, 18.88], [9.519, 6.102, 21.086], [6.098, 4.034, 17.489], [0.449, 2.6, 22.627], [6.764, 6.462, 18.545], [3.814, 4.562, 16.024], [4.504, 2.499, 19.034], [4.106, 9.5, 18.961], [0.987, 2.012, 16.492], [7.251, 7.598, 14.591], [8.506, 4.413, 16.724], [6.302, 10.633, 16.397], [5.382, 7.848, 20.792], [4.263, 6.098, 21.097], [2.858, 7.838, 20.612], [8.139, 2.606, 22.555], [5.099, 7.754, 18.339], [4.119, 5.99, 18.898], [0.792, 3.853, 15.469], [1.6, 7.848, 22.196], [1.599, 4.347, 22.203], [8.108, 4.352, 20.598], [6.186, 6.019, 15.394], [3.285, 6.368, 15.404], [8.108, 0.856, 20.598], [6.849, 0.853, 22.181], [2.449, 2.79, 17.704], [8.833, 0.983, 18.437], [8.14, 9.603, 22.548], [7.821, 4.586, 18.55], [7.086, 1.24, 17.785], [6.9, 4.259, 15.501], [2.856, 4.34, 20.619], [0.45, 9.6, 22.624], [4.265, 9.599, 21.089], [1.685, 1.573, 14.725], [1.601, 0.848, 22.199], [8.793, 8.361, 13.513], [0.136, 7.853, 20.802], [4.072, 4.151, 17.982], [5.701, 9.602, 22.61], [8.14, 6.106, 22.55], [1.778, 0.285, 17.418], [8.11, 7.85, 20.595], [9.324, 6.107, 18.86], [3.847, 7.674, 13.974], [5.379, 0.852, 20.796], [1.896, 3.409, 13.834], [3.391, 0.918, 18.365], [9.157, 3.934, 12.515], [4.667, 4.888, 11.943], [8.4, 4.861, 14.287], [0.193, 6.521, 13.737], [6.715, 1.5, 14.878], [10.094, 5.711, 15.673], [1.488, 8.216, 18.265], [3.41, 10.294, 14.347], [9.72, 1.21, 16.723]]}, "notes_on_the_results": {"known_limit": "Where our DFT code holds a lanthanide's 4f shell in the core, it uses pslibrary's PAW files with an added f projector. That projector was set by agreement with VASP, so a repeat in VASP isn't wholly independent. "}, "run_times": ["melt and quench of 2 cells with the learned potential PET-MAD, 64 runs (153 atoms): 2,595 to 5,361 s each on 4 vCPUs (AMD EPYC, Intel Xeon).", "r²SCAN relaxation in our DFT code, 128 runs (153 atoms): 208 to 2,687 s each on 16 vCPUs (AMD EPYC, Intel Xeon).", "HSE06 single point in our DFT code, 4 runs (153 atoms): 413 to 945 s each on 16 vCPUs (AMD EPYC, Intel Xeon)."]}